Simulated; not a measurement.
{"formula": "CdZnTe2", "space_group": "P-4m2", "property": "surface energy and band edges", "of": {"face": "(1 1 2)", "termination": "Te, with CdZn at 0.09 Å beneath it as cut"}, "method": {"name": "r²SCAN+rVV10 on a slab, with HSE06 for the band edges that are marked so", "program": "dft", "known_error": "In our tests on ten faces, ionisation energies were on average 0.4 eV off in HSE06 and 0.8 in r²SCAN, and up to 1.1 and 1.7 too low (MgO), and seven faces' affinities 0.3 and 0.4 eV off on average, and up to 0.9 and 1.2; the surface energy is untested."}, "notes": ["The cut breaks 3.6 Cd–Te (2.80 Å) and 3.6 Zn–Te (2.65 Å) bonds per nm², for the two new faces together.", "The slab is bare and stoichiometric. A learned potential (PET-OMat) chose its cut and starting positions, from which r²SCAN+rVV10 relaxed it, with its middle held. A reconstruction may have been missed.", "The remaining notes are on the crystal's structure and ground state.", "The gap in r²SCAN+rVV10 is typically 20 to 30% too narrow, by our tests.", "With spin–orbit coupling a gap in r²SCAN+rVV10 is usually too narrow, so it needn't be nearer the real one than the gap without."], "values": {"surface_energy_J_per_m2": 0.39, "ionisation_energy_eV": 5.38, "electron_affinity_eV": 4.01, "ionisation_energy_hse06_eV": 5.63, "electron_affinity_hse06_eV": 3.81, "gap_at_face_eV": 1.38, "tensile_surface_stress_averaged_over_directions_N_per_m": 0.4, "outer_atoms_move_out_from_slab_middle_A": {"Te": 0.24}}, "structure": {"cell": {"a": 4.436, "c": 6.346}, "sites": [["Cd", "1a", 0, 0, 0], ["Zn", "1c", 0.5, 0.5, 0.5], ["Te", "2g", 0, 0.5, 0.2705]], "relaxed_in": "r²SCAN+rVV10", "starting_structure": "an ordered model of a disordered alloy, made by putting other elements into a structure from the Materials Project or the Crystallography Open Database and relaxing it with the learned potential PET-OMat", "slab": {"atoms": 40, "thickness_A": 22.3, "surface_cell": {"a": 6.27, "b": 8.92, "gamma": 90.0}}}, "ground_state": {"method": "r²SCAN+rVV10", "program": "dft", "energy_above_hull_meV_per_atom": 12, "magnetic_order": "none"}, "notes_on_the_results": {"notes": ["The values leave out spin–orbit coupling, which takes the crystal's gap from 1.38 to 1.11 eV, and can move both band edges.", "The remaining notes are on the crystal's structure and ground state.", "Another structure of this formula, one from the Materials Project in space group I-42d, lies 8 meV per atom below the crystal."]}, "run_times": {"this_property": ["The learned potential PET-OMat, first guess at the structure, which DFT may not use (4 atoms): 9 s on 4 vCPUs (AMD EPYC).", "The learned potential PET-OMat, screening and relaxations of candidate slabs, 3 runs (at most 128 atoms): from 17 s (1 face) to 1.7 min (12 faces) on 16 vCPUs (Intel Xeon), summing to 2.5 min.", "r²SCAN+rVV10 single point, 3 runs (cell with vacuum): from 23 s (24 atoms, 20 k-points) to 37 s (40 atoms, 12 k-points) on 16 vCPUs (AMD EPYC), summing to 86 s.", "r²SCAN+rVV10 single point, 13 runs: from 8 s (4 atoms, 120 k-points) to 2.1 min (28 atoms, 12 k-points, cell with vacuum) on 4 vCPUs, summing to 6.9 min.", "r²SCAN+rVV10 relaxation in a fixed cell, 2 runs (16 atoms, cell with vacuum): 34 s (9 k-points, 5 steps) and 83 s (12 k-points, 4 steps) on 4 vCPUs (Intel Xeon).", "r²SCAN+rVV10 relaxation in a fixed cell, 5 runs (cell with vacuum): from 12 s (16 atoms, 9 k-points, 5 steps) to 39 s (24 atoms, 12 k-points, 5 steps) on 16 vCPUs (AMD EPYC), summing to 2.0 min.", "r²SCAN+rVV10 relaxation in a fixed cell (28 atoms, 6 k-points, cell with vacuum, 4 steps): 4 s on one H100 GPU.", "r²SCAN+rVV10 single point with band energies, 4 runs (cell with vacuum): from 18 s (24 atoms, 16 k-points, bands at 10 k-points) to 71 s (40 atoms, 12 k-points, bands at 16 k-points) on 16 vCPUs (AMD EPYC), summing to 2.7 min.", "r²SCAN+rVV10 single point with band energies, 2 runs (4 atoms, bands at 1 k-point): 5 s (64 k-points) and 6 s (108 k-points) on 4 vCPUs (AMD EPYC).", "HSE06 single point with band energies (4 atoms, 108 k-points, bands at 2 k-points): 11 s on 16 vCPUs (AMD EPYC).", "HSE06 single point, 4 runs (cell with vacuum): from 99 s (16 atoms, 4 k-points) to 14 min (28 atoms, 4 k-points) on 16 vCPUs (AMD EPYC), summing to 20 min.", "Together these used 8.3 vCPU-hours and 4 s of an H100.", "These runs were for 4 cuts of its faces together."]}}